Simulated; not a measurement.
{"formula": "Pt3Cu2Ag", "space_group": "P-3m1", "property": "Bader charges", "method": {"name": "r²SCAN, with Bader's analysis of the density", "program": "our DFT code", "known_error": "In our tests on over 100 crystals, our DFT code's and VASP's mean charges of an element differed by 0.01 e in the median, and by about 0.3 e at most, in perchlorates, where our DFT code's match a calculation with all the electrons."}, "notes": ["Sites are numbered by element in the order of the structure's list, and are given only where an element's atoms differ by 0.05 e or more.", "A Bader charge is not an oxidation state: in a salt it's usually smaller, and in an alloy it also counts how the atoms share the space.", "Our own script averages the atoms' charges, and gives any maximum of the density on a bond between two like atoms of a non-metal or metalloid to those atoms.", "Electrons between the atoms, as in an electride, count as an atom's unless the density has a maximum there.", "The values leave out spin–orbit coupling."], "values": {"mean_charges_e": {"Pt": -0.31, "Cu": 0.36, "Ag": 0.2}, "charges_of_unlike_sites_e": {"Pt1": -0.35, "Pt2": -0.29}, "mean_basin_volumes_Å3": {"Pt": 16.7, "Cu": 10.9, "Ag": 14.6}}, "structure": {"cell": {"a": 2.749, "c": 13.223}, "sites": [["Pt", "1a", 0, 0, 0], ["Pt", "2d", "1/3", "2/3", 0.3174], ["Cu", "2d", "1/3", "2/3", 0.8408], ["Ag", "1b", 0, 0, 0.5]], "relaxed_in": "r²SCAN", "starting_structure": "a calculated one from the Open Quantum Materials Database"}, "ground_state": {"method": "r²SCAN", "program": "our DFT code", "energy_above_hull_meV_per_atom": 4, "magnetic_order": "none"}, "run_times": {"this_property": ["Our DFT code, r²SCAN single point with Bader charges (6 atoms, 972 k-points): 16 s on 4 vCPUs (AMD EPYC)."]}}